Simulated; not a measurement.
{"formula": "In3Se", "space_group": "Imma", "property": "relaxed structure and formation energy", "method": {"name": "r²SCAN+rVV10", "program": "dft"}, "notes": ["The hull is built from a list of measured and predicted phases of these elements, in the same method. Most of those were relaxed by a learned potential and then loosely by DFT, which in a few left the potential's cell as it was.", "The states at the Fermi level are averaged over about 0.1 eV.", "A label such as In1 counts that element's sites, in the structure's order.", "The formation energy is relative to fcc In and trigonal Se."], "structure": {"cell": {"a": 7.835, "b": 8.757, "c": 6.163}, "sites": [["In", "4e", 0, 0.25, 0.1534], ["In", "8g", 0.25, 0.5119, 0.25], ["Se", "4e", 0, 0.25, 0.6933]], "relaxed_in": "r²SCAN+rVV10", "before_relaxation": {"source": "a calculated one from the Alexandria database", "space_group": "Imma", "cell": {"a": 7.876, "b": 9.29, "c": 6.181}, "sites": [["In", "4e", 0, 0.25, 0.203], ["In", "8g", 0.25, 0.5222, 0.25], ["Se", "4e", 0, 0.25, 0.7169]]}}, "values": {"formation_energy_eV_per_atom": -0.255, "energy_above_hull_meV_per_atom": 72, "cohesive_energy_eV_per_atom": 2.92, "band_gap_eV": 0.0, "states_at_fermi_level_per_eV_per_atom": 0.39, "unenhanced_sommerfeld_coefficient_mJ_per_K2_per_mol_of_atoms": 0.92, "density_g_per_cm3": 6.65, "volume_Å3_per_atom": 26.43, "magnetic_order": "none", "dimensions_of_bonding": 3, "is_polar": false, "nearest_neighbours_Å": {"In–Se": 2.84}, "neighbours": {"In1": "2 Se at 2.84 and 3.33 Å and 4 In at 3.07 Å", "In2": "2 Se at 2.88 Å and 4 In (2 at 3.07 and 2 at 3.09 Å)", "Se": "6 In (1 at 2.84, 4 at 2.88 and 1 at 3.33 Å)"}, "lowest_mixture_of_other_formulas": [{"formula": "InSe", "space_group": "R3m", "share_of_atoms": 0.5, "formation_energy_eV_per_atom": -0.654, "structure_is_from": "the Materials Project"}, {"formula": "In", "share_of_atoms": 0.5}], "energy_above_that_mixture_meV_per_atom": 72}, "notes_on_the_results": {"notes": ["DFT reaches this structure both by itself and after a learned potential has taken the relaxation's first steps. No distortion of lower symmetry was looked for, except any that an order of spins or orbitals brings, so the crystal may be unstable against one.", "Another structure of this formula, one from the Materials Project in space group Pm-3m, lies 139 meV per atom above the crystal.", "No moments survive from a start with parallel spins."], "on_the_method": {"known_error": "On compounds with a large volume per atom in our tests, it missed measured formation enthalpies by 0.06 eV per atom and volumes by 1.7% on average. Its competing phases and elements may have used any of our builds. Put on one zero, their energies agreed within 0.13 meV per atom in nine of ten, but about one magnetic run in fifty ended in another state."}}, "run_times": {"relaxation_and_ground_state": ["The learned potential PET-MAD, first guess at the structure, which DFT may not use (8 atoms): 11 s on 4 vCPUs (AMD EPYC).", "r²SCAN+rVV10 single point, 4 runs (8 atoms): from 8 s (144 k-points, light settings) to 14 s (144 k-points, spin-polarised, light settings) on 4 vCPUs (AMD EPYC), summing to 46 s.", "r²SCAN+rVV10 single point (8 atoms, 500 k-points): 6 s on 16 vCPUs (AMD EPYC).", "r²SCAN+rVV10 relaxation, 2 runs (8 atoms): 17 s (192 k-points, 11 steps) and 20 s (500 k-points, 7 steps) on 16 vCPUs (AMD EPYC).", "r²SCAN+rVV10 relaxation (8 atoms, 72 k-points, 6 steps): 17 s on 4 vCPUs (AMD EPYC).", "r²SCAN+rVV10 single point with band energies (8 atoms, 256 k-points, bands at 182 k-points): 12 s on 16 vCPUs (AMD EPYC).", "Together these used 20 vCPU-minutes."]}}